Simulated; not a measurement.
{"material": "Co(0001) on C-ended WC(0001) (tungsten carbide structure)", "family": "metal films on ceramics with which they would react", "design": {"metal": "Co(0001)", "substrate": "WC(0001):C"}, "interface": "Co(0001) on C-ended WC(0001) (tungsten carbide structure)", "metal_structure": "hcp", "model": "A clean film on a clean face, at 0 K. It is strained to a common cell with at least six of its atoms to a layer, and never to a smaller one or a multiple of that, even where the two lattices match, so it usually meets the face at many different sites. The work of adhesion is the work to part them, or twice the metal's surface energy if that is less. The contact angle follows from it by the Young–Dupré equation.", "method": "r²SCAN+rVV10 with PAW at 450 eV, in the DFT code. The learned potential PET-MAD searched for the face's reconstruction and the film's placing, and DFT relaxed the lowest that it found, with the ceramic's lower half held and the film's outer layers rigid. There is no dipole correction. Each material's crystal and surface energy, and an insulator's band edges, were calculated once beforehand, and aren't among this design's timed runs.", "check_against_measurements": {"summary": "This method failed its check. On 45 pairs that would react, changes in the work of adhesion were 1.3 J/m² from those of liquid drops, mostly read at second hand, where 0.45 was allowed and predicting none gives 0.94. Under half of the large changes had the right sign. The drops' works were divided by 0.78, for temperature. A real drop lies on the products of its reaction, while this film lies on the unreacted crystal. The angle was not scored, and the height and any barrier are unchecked.", "properties": {}}, "warnings": ["The pair was screened for reactions by a potential with no spin, which can miss this metal's."], "work_of_adhesion_J_per_m2": 5.1, "work_to_part_J_per_m2": 6.01, "work_to_part_before_sides_relax_J_per_m2": 7.51, "work_to_part_by_PET_MAD_J_per_m2": 7.17, "given_back_as_sides_relax_J_per_m2": {"film": 0.38, "ceramic": 1.12}, "contact_angle_degrees": 0, "metal_surface_energy_J_per_m2": 2.55, "ceramic_surface_energy_mean_of_both_faces_J_per_m2": 5.39, "first_layer_above_highest_ceramic_atom_angstrom": 1.44, "first_layer_to_nearest_ceramic_atom": {"Co–W": {"least_angstrom": 2.64, "mean_angstrom": 2.9, "film_atoms": 13, "film_atoms_near_the_least": 10, "near_means_within_angstrom": 0.35}, "Co–C": {"least_angstrom": 1.84, "mean_angstrom": 1.9, "film_atoms": 13, "film_atoms_near_the_least": 13, "near_means_within_angstrom": 0.35}}, "in_the_top_angstrom_of_a_cell_of_the_bare_face": "1 C", "area_angstrom2": 65.9, "film_principal_strains": [-0.0187, -0.0187], "angle_as_laid_between_film_shortest_in_plane_bond_and_face_shortest_repeat_degrees": 13.9, "k_mesh": [4, 4, 1], "structure_relaxed_by_PET_MAD": {"cell_angstrom": [[8.72, 0.0, 0.0], [-4.36, 7.552, 0.0], [0.0, 0.0, 25.359]], "elements": ["W", "W", "W", "W", "W", "W", "W", "W", "W", "C", "C", "C", "C", "C", "C", "C", "C", "C", "W", "W", "W", "W", "W", "W", "W", "W", "W", "C", "C", "C", "C", "C", "C", "C", "C", "C", "W", "W", "W", "W", "W", "W", "W", "W", "W", "C", "C", "C", "C", "C", "C", "C", "C", "C", "Co", "Co", "Co", "Co", "Co", "Co", "Co", "Co", "Co", "Co", "Co", "Co", "Co", "Co", "Co", "Co", "Co", "Co", "Co", "Co", "Co", "Co", "Co", "Co", "Co", "Co", "Co", "Co", "Co", "Co", "Co", "Co", "Co", "Co", "Co", "Co", "Co", "Co", "Co", "Co", "Co", "Co", "Co", "Co", "Co", "Co", "Co", "Co", "Co", "Co", "Co", "Co"], "positions_angstrom": [[4.36, 7.551, 5.5], [7.266, 2.517, 5.5], [5.813, 5.034, 5.5], [-1.454, 7.551, 5.5], [1.453, 2.517, 5.5], [-0.0, 5.034, 5.5], [1.453, 7.551, 5.5], [4.36, 2.517, 5.5], [2.906, 5.034, 5.5], [-0.0, 1.678, 6.859], [-1.454, 4.195, 6.859], [-2.907, 6.712, 6.859], [2.906, 1.678, 6.859], [1.453, 4.195, 6.859], [-0.0, 6.712, 6.859], [5.813, 1.678, 6.859], [4.36, 4.195, 6.859], [2.906, 6.712, 6.859], [0.0, 0.0, 8.296], [-1.453, 2.517, 8.296], [-2.907, 5.034, 8.296], [2.907, 0.0, 8.296], [1.453, 2.517, 8.296], [-0.0, 5.034, 8.296], [5.813, 0.0, 8.296], [4.36, 2.517, 8.296], [2.907, 5.034, 8.296], [0.011, 1.678, 9.732], [-1.459, 4.189, 9.733], [-2.909, 6.69, 9.721], [2.887, 1.671, 9.69], [1.45, 4.206, 9.732], [0.018, 6.698, 9.69], [5.818, 1.701, 9.69], [4.342, 4.211, 9.723], [2.929, 6.722, 9.722], [4.396, 7.563, 11.206], [7.255, 2.507, 11.17], [5.804, 5.002, 11.209], [-1.419, 7.522, 11.106], [1.471, 2.512, 11.17], [-0.003, 5.052, 11.171], [1.464, 7.596, 11.106], [4.319, 2.504, 11.105], [2.882, 5.059, 11.207], [0.14, 1.721, 12.535], [-1.486, 4.059, 12.538], [-2.707, 6.654, 12.488], [2.946, 1.55, 12.505], [1.35, 4.298, 12.538], [0.096, 6.811, 12.504], [5.688, 1.713, 12.503], [4.196, 4.049, 12.498], [2.865, 6.926, 12.493], [-1.328, 13.737, 14.114], [0.413, 12.117, 14.111], [0.944, 14.43, 14.115], [1.343, 7.843, 13.724], [2.106, 10.325, 13.843], [2.591, 12.783, 13.888], [7.581, 7.511, 13.728], [3.636, 8.432, 13.885], [4.365, 10.91, 13.598], [4.991, 13.159, 13.844], [6.0, 9.247, 13.846], [-1.839, 11.517, 13.878], [-0.188, 9.824, 13.724], [-0.986, 12.407, 15.988], [0.713, 10.688, 15.912], [1.39, 13.079, 15.99], [-2.719, 14.188, 15.911], [2.342, 8.968, 15.874], [3.056, 11.314, 15.868], [3.698, 13.638, 15.874], [3.98, 7.25, 15.989], [4.675, 9.576, 15.868], [5.371, 11.848, 15.868], [6.388, 7.86, 15.91], [7.063, 10.131, 15.872], [0.008, 8.395, 15.838], [-1.334, 13.818, 17.856], [0.343, 12.075, 17.856], [1.014, 14.398, 17.856], [1.349, 8.008, 17.856], [2.02, 10.332, 17.856], [2.69, 12.656, 17.856], [7.721, 7.428, 17.856], [3.697, 8.589, 17.856], [4.367, 10.913, 17.856], [5.038, 13.237, 17.856], [6.044, 9.17, 17.856], [-2.005, 11.494, 17.856], [-0.328, 9.751, 17.856], [-0.999, 12.462, 19.859], [0.678, 10.719, 19.859], [1.349, 13.043, 19.859], [-2.676, 14.205, 19.859], [2.355, 8.977, 19.859], [3.026, 11.3, 19.859], [3.697, 13.624, 19.859], [4.032, 7.234, 19.859], [4.703, 9.558, 19.859], [5.374, 11.881, 19.859], [6.38, 7.815, 19.859], [7.05, 10.138, 19.859], [0.007, 8.396, 19.859]]}, "structure_relaxed_by_DFT": {"cell_angstrom": [[8.72, 0.0, 0.0], [-4.36, 7.552, 0.0], [0.0, 0.0, 25.359]], "elements": ["W", "W", "W", "W", "W", "W", "W", "W", "W", "C", "C", "C", "C", "C", "C", "C", "C", "C", "W", "W", "W", "W", "W", "W", "W", "W", "W", "C", "C", "C", "C", "C", "C", "C", "C", "C", "W", "W", "W", "W", "W", "W", "W", "W", "W", "C", "C", "C", "C", "C", "C", "C", "C", "C", "Co", "Co", "Co", "Co", "Co", "Co", "Co", "Co", "Co", "Co", "Co", "Co", "Co", "Co", "Co", "Co", "Co", "Co", "Co", "Co", "Co", "Co", "Co", "Co", "Co", "Co", "Co", "Co", "Co", "Co", "Co", "Co", "Co", "Co", "Co", "Co", "Co", "Co", "Co", "Co", "Co", "Co", "Co", "Co", "Co", "Co", "Co", "Co", "Co", "Co", "Co", "Co"], "positions_angstrom": [[4.36, 7.551, 5.5], [7.266, 2.517, 5.5], [5.813, 5.034, 5.5], [-1.454, 7.551, 5.5], [1.453, 2.517, 5.5], [-0.0, 5.034, 5.5], [1.453, 7.551, 5.5], [4.36, 2.517, 5.5], [2.906, 5.034, 5.5], [-0.0, 1.678, 6.859], [-1.454, 4.195, 6.859], [-2.907, 6.712, 6.859], [2.906, 1.678, 6.859], [1.453, 4.195, 6.859], [-0.0, 6.712, 6.859], [5.813, 1.678, 6.859], [4.36, 4.195, 6.859], [2.906, 6.712, 6.859], [0.0, 0.0, 8.296], [-1.453, 2.517, 8.296], [-2.907, 5.034, 8.296], [2.907, 0.0, 8.296], [1.453, 2.517, 8.296], [0.0, 5.034, 8.296], [5.813, 0.0, 8.296], [4.36, 2.517, 8.296], [2.907, 5.034, 8.296], [0.01, 1.673, 9.697], [-1.462, 4.19, 9.697], [-2.914, 6.7, 9.69], [2.895, 1.677, 9.669], [1.454, 4.207, 9.698], [0.007, 6.704, 9.669], [5.817, 1.69, 9.669], [4.352, 4.209, 9.69], [2.922, 6.714, 9.69], [4.392, 7.558, 11.193], [7.265, 2.497, 11.151], [5.802, 5.006, 11.193], [-1.422, 7.538, 11.092], [1.473, 2.527, 11.151], [-0.016, 5.046, 11.151], [1.451, 7.587, 11.092], [4.332, 2.5, 11.093], [2.888, 5.062, 11.196], [0.107, 1.706, 12.428], [-1.482, 4.09, 12.427], [-2.742, 6.683, 12.44], [2.943, 1.602, 12.434], [1.38, 4.274, 12.428], [0.05, 6.783, 12.434], [5.728, 1.687, 12.434], [4.263, 4.078, 12.434], [2.852, 6.875, 12.441], [-1.349, 13.723, 14.144], [0.415, 12.102, 14.152], [0.937, 14.442, 14.147], [1.32, 7.816, 13.715], [2.117, 10.288, 13.926], [2.58, 12.764, 13.851], [7.562, 7.537, 13.714], [3.646, 8.435, 13.85], [4.362, 10.908, 13.588], [4.948, 13.163, 13.925], [6.021, 9.274, 13.926], [-1.86, 11.521, 13.855], [-0.16, 9.82, 13.717], [-0.994, 12.425, 16.038], [0.7, 10.683, 15.954], [1.368, 13.064, 16.037], [-2.718, 14.194, 15.953], [2.332, 8.95, 15.884], [3.042, 11.328, 15.881], [3.683, 13.649, 15.885], [3.994, 7.237, 16.037], [4.661, 9.555, 15.883], [5.387, 11.843, 15.882], [6.389, 7.848, 15.952], [7.076, 10.127, 15.885], [0.003, 8.391, 15.814], [-1.339, 13.813, 17.996], [0.338, 12.071, 17.996], [1.009, 14.394, 17.996], [1.344, 8.004, 17.996], [2.015, 10.328, 17.996], [2.686, 12.652, 17.996], [7.717, 7.423, 17.996], [3.692, 8.585, 17.996], [4.363, 10.909, 17.996], [5.034, 13.232, 17.996], [6.04, 9.166, 17.996], [-2.01, 11.49, 17.996], [-0.333, 9.747, 17.996], [-1.004, 12.458, 20.0], [0.674, 10.715, 20.0], [1.344, 13.039, 20.0], [-2.68, 14.201, 20.0], [2.35, 8.972, 20.0], [3.021, 11.296, 20.0], [3.692, 13.62, 20.0], [4.027, 7.23, 20.0], [4.698, 9.553, 20.0], [5.369, 11.877, 20.0], [6.375, 7.811, 20.0], [7.046, 10.134, 20.0], [0.003, 8.392, 20.0]]}, "work_of_adhesion_is_capped": "The calculated work to part is larger than the metal's own work of cohesion, so the work of adhesion is the latter. The work to part is the interface's, and a margin of under about 0.1 J/m² doesn't settle which would break first.", "notes_on_the_results": {"warnings": ["By PET-MAD's energies of known phases, these two would react, by 0.15 eV an atom. This is their contact before any new phase has grown."]}, "run_times": ["search of a film's placings with PET-MAD (106 atoms): 90 s on 16 vCPUs (AMD EPYC).", "r²SCAN+rVV10 relaxation of a slab (106 atoms): 675 s on 60 vCPUs (AMD EPYC).", "r²SCAN+rVV10 relaxation of a slab, 4 runs (52 to 54 atoms): 114 to 3,306 s each on 16 vCPUs (Intel Xeon)."]}